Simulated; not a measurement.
{"formula": "RuIrP", "space_group": "F-43m", "property": "optical response and colour of a metal", "method": {"name": "r²SCAN", "program": "dft", "known_error": "In our tests on 21 metals, its reflectance near 633 nm missed the measured one by 4 percentage points in the median, but by 19 to 28 in copper, TiN and AuAl₂, and in an earlier test by 38 in VN."}, "notes": ["The spectrum is that of independent particles, without local fields or spin–orbit coupling. The free electrons' damping isn't calculated, but taken as 0.1 eV. The transitions between bands are smeared by 0.1 eV, and their lifetimes, which would smooth peaks and dips, are left out.", "A reflectance is a flat surface's at normal incidence, and the colour is that of its mirror reflection in daylight. They and ε are means over polarisations. The film is free-standing and has that mean ε, and the sunlight is AM1.5G. The sphere is far smaller than the wavelength, and a value for a range is a mean over photon energy. The dip is the lowest clear local minimum from 390 to 750 nm, and its place is only rough.", "The lowest plasmon is taken as the first energy at which ε₁ rises through zero with an ε₂ under 2, or under 5 if that zero is sharp. The strongest peak of energy loss can lie far higher. Over 8 eV ε₁ often grazes zero, so the plasmon can be many eV wide, and another zero could have counted. Its energy hasn't been tested against measurement."], "values": {"unscreened_plasma_energy_of_free_electrons_eV": 8.2, "lowest_plasmon_eV": 22.23, "interband_onset_eV": null, "reflectance_percent": {"450 nm": 45, "550 nm": 45, "633 nm": 68, "650 nm": 74}, "permittivity_at_633_nm": {"ε1": -7.2, "ε2": 5.5}, "dip_in_reflectance": {"wavelength_nm": 490, "reflectance_percent": 37}, "interband_ε2": {"0.5 eV": 46, "0.75 eV": 52, "1 eV": 17, "1.25 eV": 9.7, "1.5 eV": 5.4, "2 eV": 5.0, "3 eV": 10, "5 eV": 8.8}, "plasmonic_quality_−ε1/ε2_at_633_nm": 1.3, "colour_CIELAB": {"L*": 74, "a*": 15, "b*": 5, "C*": 15}, "sunlight_absorbed_by_an_opaque_piece_percent": 28, "daylight_through_a_10_nm_film_percent": 47, "absorption_of_a_small_sphere_in_water_um2_per_um3": {"400 to 700 nm": 24, "700 to 1350 nm": 1.9}, "mean_interband_ε2_from_800_to_2500_nm": 23}, "structure": {"cell": {"a": 5.528}, "sites": [["Ru", "4a", 0, 0, 0], ["Ir", "4b", 0.5, 0.5, 0.5], ["P", "4c", 0.25, 0.25, 0.25]], "relaxed_in": "r²SCAN", "starting_structure": "a calculated one from the Alexandria database"}, "ground_state": {"method": "r²SCAN", "program": "dft", "energy_above_hull_meV_per_atom": 50, "magnetic_order": "none"}, "notes_on_the_results": {"notes": ["The mean ε₁ first rises through zero at 2.42 eV, but with an ε₂ of 8.3 that is too damped to count as a plasmon. The lowest zero that is sharp, or has little loss, is the plasmon at 22.23 eV.", "Up to 8 eV, the mean ε₂ of the transitions between bands has local peaks of 14 at 2.8 eV, 17 at 4.4 eV and 11 at 6.0 eV. It is already over 1 at 0.3 eV, the lowest energy that is looked at, so no onset is given. A clear window, in which it stays under 1 just above the plasmon, is looked for only where the plasmon lies under 5 eV.", "Between 0.5 and 5 eV, a small sphere of it in water absorbs with its most prominent peak at 3.52 eV, where its cross-section for each volume is 37 μm² per μm³ and ε is 0.75 + 7.7i. By 5 eV that cross-section has risen further, to 55. The sphere's plasmon needs ε₁ near −3.5 and a small ε₂."]}, "run_times": {"this_property": ["r²SCAN single point with independent-particle optics (3 atoms, 11×11×11 k-mesh, 44 bands, k·p interpolation between the k-points): 18 s on 4 vCPUs (AMD EPYC)."]}}